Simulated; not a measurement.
{"step": "MoO2Br2* + H* → MoO2Br* + HBr*", "face": "Mo(111)", "about": "Part of a network of reactions for the thermal atomic layer deposition of Mo on itself. The slab was cut from the crystal at rev-vdW-DF2's lattice (a = 3.149 Å), and is 9.7 Å thick, with its lowest 50% of atoms held. In rev-vdW-DF2 its surface energy is 8% above that of the lowest face that was tried, (110). In rev-vdW-DF2's tests of this slab with Cl, CO and an adatom, a finer k-mesh than the energies' moved an energy of adsorption by up to 0.03 eV (1.5%), a wider cell (where the site was the same) by 0.010 eV (0.6%), and more held layers by 0.06 eV (3.7%), where the percentages are of those energies' mean size.", "method": "Plane-wave PAW DFT in our DFT code. rev-vdW-DF2 made the structures and vibrations, from starts that learned potentials proposed, and r²SCAN+rVV10, optB88-vdW and RPBE are single points on those structures. optB88-vdW is close kin to rev-vdW-DF2, so their agreement shows little, and RPBE has no dispersion, so it binds large fragments too weakly. A star marks what is adsorbed. Each fragment is alone in its cell on a clean face, where a film that grows is crowded and rough. Energies are electronic, with no zero-point energy unless they say so. The slab is Mo84, with its lowest 42 atoms held, in a cell of 1.20 nm² by 25 Å, with a dipole correction. Its k-mesh is 2×2 shifted for structures and 3×3 shifted for energies, which are extrapolated from a Gaussian smearing of 0.2 eV. Each energy had a search for lower electronic states. rev-vdW-DF2's also tested for a magnet, and the other methods have spin only where it found one. Wavenumbers are with the slab held still, so by the reduced mass the stretch of a bond to one of its atoms is too low, by up to about half where that atom is much the lighter. Reactants and products are each at their lowest found, and apart, from runs that aren't among those timed here. For a metal complex that any cycle doses, a whole silane, H2, O2, O3 and N2O, that is only among the forms in which it lands from the gas. Atoms count as bonded within 1.22 times the sum of their covalent radii plus 0.1 Å, and hollows of different stacking aren't told apart.", "search": "The learned potential PET-MAD began 36 scans and 80 guesses with the bonds half made, and refined the lowest. DFT tried 1 of the lowest paths, and a lower one may exist. Moves between sites and conformers are taken to be faster than the step. One calculator jumped between all these structures, which is the likely cause of any warning on its trajectory's energy.", "known_errors": ["Against 15 barriers of small molecules on Ru, Rh, Ir and NiAl, derived from measurements (three are those of functionals that match molecular beams, one of them RPBE), the mean absolute error was 0.41 eV (46% of the mean size) in rev-vdW-DF2, 0.50 (55%) in r²SCAN+rVV10, 0.35 (39%) in optB88-vdW and 0.16 (18%) in RPBE. On average rev-vdW-DF2 put the 7 from the gas 0.56 eV (77%) too low, the 5 splittings on the surface 0.29 eV (31%) too low and the 3 recombinations 0.28 eV (22%) too high. In rev-vdW-DF2, 29 differences between them of over 0.2 eV (0.87 on average) were 58% off, and 86% had the right sign. So rev-vdW-DF2 missed our pass mark (0.2 eV and 25%, with differences under 50% off and 85% right in sign). RPBE met it. Trends between faces are barely tested. No measured case had a halogen, a precursor or a large ligand, or was on Mo or a silicide.", "In all 26 whole reactions that were checked against tabulated enthalpies (of metal halides, carbonyls and RuO₄), all four methods put the way from the gaseous precursor to the film too far uphill, by a mean 1.6 to 1.9 eV a molecule (47% to 57% of the mean size). Their spread doesn't show this error, and how it's shared among the steps is unknown.", "A random 162 steps were searched again on PET-MAD alone, about three times as hard and from another seed. In rev-vdW-DF2 its top was over 0.1 eV lower (about 14% of a typical barrier) in 24, and that much higher in 11. Only 10 of the lower ones were converged saddles that lead to the products, and those were at most 0.5 eV lower.", "As a test of the program alone, VASP made r²SCAN+rVV10 single points on the same structures for 1099 steps of smaller fragments without spin. Its barriers differed from our DFT code's by a mean 0.004 eV (0.6% of their mean size), and by at most 0.03."], "outcome": "On the lowest proposed path DFT found no saddle, and its products relaxed straight back to the reactants. The path may rise further, so the barrier is a lower bound for it. The top is no stationary point: DFT relaxed it with its reacting coordinates held where PET-MAD's path was highest, and with springs on any other bond within the adsorbate that was about to part.", "reaction_energy_eV": {"rev-vdW-DF2": 1.9, "r²SCAN+rVV10": 2.12, "optB88-vdW": 1.87, "RPBE": 1.67, "range": "0.45 eV, 24% of their mean size (0.25 eV without RPBE)", "signs": "agree"}, "in_rev-vdW-DF2": {"apart": {"MoO2Br2*": "Mo to 7 Mo; Br to 2 Mo (×2); O to 1 Mo; O to 2 Mo", "H*": "H to 2 Mo", "MoO2Br*": "Mo to 7 Mo; Br to 1 Mo; O to 2 Mo (×2)", "HBr*": "Br to 1 Mo"}, "along_the_path": {"before": {"eV_against_the_top_on_the_structures_mesh": -2.39, "parting_Mo1–Br3_Å": 2.76, "forming_Br3–H6_Å": 3.29, "bonded": "Mo to 7 Mo; Br to 2 Mo (×2); O to 1 Mo; O to 2 Mo; H to 2 Mo"}, "top": {"eV_against_the_top_on_the_structures_mesh": 0.0, "parting_Mo1–Br3_Å": 4.51, "forming_Br3–H6_Å": 1.51, "bonded": "Mo to 7 Mo; Br to 2 Mo; Br to 1 Mo; O to 1 Mo; O to 2 Mo"}}, "at_the_top": {"bonds_to_the_slab_Å": {"Mo1–Mo(s)": [2.54, 2.67, 2.77, 2.9, 2.96, 3.05, 3.21], "Br2–Mo(s)": [2.72, 2.72], "Br3–Mo(s)": [2.84], "O4–Mo(s)": [1.9], "O5–Mo(s)": [2.0, 2.11]}, "own_bonds_Å": {"Mo1–Br2": 2.73, "Mo1–O4": 1.96, "Mo1–O5": 2.05, "Br3–H6": 1.51}, "bader_charge_e": -1.93, "bader_charges_e": {"Mo1": 0.91, "Br2": -0.53, "Br3": -0.31, "O4": -0.97, "O5": -1.05, "H6": 0.03}, "work_function_eV": {"clean": 4.27, "with_it": 4.53}, "d_band_centre_of_the_bonded_atoms_when_clean_eV": -0.16, "largest_move_of_a_slab_atom_Å": 0.24, "wavenumbers_cm-1": "393i 265i 44i 66 70 74 102 113 118 143 169 176 282 360 394 504 621 1333", "structure_Å": "Mo1 0.00 0.00 0.99; Br2 1.36 -2.15 1.99; Br3 3.98 1.80 2.13; O4 -0.41 1.69 1.90; O5 -1.96 -0.57 1.23; H6 4.34 0.80 1.06; Mo(s) 0.04 -0.12 -1.54; Mo(s) 1.75 1.81 -0.72; Mo(s) -2.47 0.38 -0.58; Mo(s) 0.88 -2.61 -0.65; Mo(s) -0.76 2.43 0.19; Mo(s) 2.57 -0.56 0.14; Mo(s) -1.68 -2.17 0.07; Mo(s) 3.44 3.68 0.06"}}, "run_times": ["a search for a fragment's poses with the learned potential PET-MAD (89 atoms): 1,003 s on 16 vCPUs (AMD EPYC).", "a search for a step's saddles with the learned potential PET-MAD (90 atoms): 668 s on 16 vCPUs (AMD EPYC).", "rev-vdW-DF2 search for a saddle and its ends in our DFT code, with the learned potential PET-MAD choosing the steps (90 atoms): 1,225 s on 16 vCPUs (AMD EPYC).", "rev-vdW-DF2 relaxation of a slab in our DFT code (84 atoms): 71 s on 16 vCPUs (Intel Xeon).", "rev-vdW-DF2 single point on a slab in our DFT code, with a search for lower electronic states, 3 runs (84 to 90 atoms): 55 to 929 s each on 16 vCPUs (AMD EPYC, Intel Xeon).", "r²SCAN+rVV10 single point on a slab in our DFT code, with a search for lower electronic states, 2 runs (84 to 90 atoms): 183 to 480 s each on 16 vCPUs (AMD EPYC, Intel Xeon).", "optB88-vdW single point on a slab in our DFT code, with a search for lower electronic states, 2 runs (84 to 90 atoms): 81 to 309 s each on 16 vCPUs (Intel Xeon).", "RPBE single point on a slab in our DFT code, with a search for lower electronic states, 2 runs (84 to 90 atoms): 76 to 168 s each on 16 vCPUs (AMD EPYC, Intel Xeon).", "rev-vdW-DF2 force constants of an adsorbate by finite differences in our DFT code (90 atoms): 726 s on 16 vCPUs (Intel Xeon)."]}